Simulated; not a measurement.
{"formula": "Ti3Pd2Al3", "space_group": "Pmmm", "property": "relaxed structure and formation energy", "method": {"name": "r²SCAN", "program": "dft", "known_error": "On alloys and other crystals with few anions or none in our tests, it missed measured formation enthalpies by 0.05 eV per atom and volumes by 1.5% on average. Its competing phases and elements may have used any of our builds. Put on one zero, their energies agreed within 0.13 meV per atom in nine of ten, but about one magnetic run in fifty ended in another state."}, "notes": ["A learned potential took the relaxation's first steps, and DFT finished it. No distortion of lower symmetry was looked for, except any that an order of spins or orbitals brings, so the crystal may be unstable against one.", "The hull is built from a list of measured and predicted phases of these elements, in the same method. Most of those were relaxed by a learned potential and then loosely by DFT, which in a few left the potential's cell as it was.", "In our tests the cohesive energies of 22 transition metals missed by 0.4 eV per atom on average, and a compound carries its elements' errors in proportion.", "The states at the Fermi level are averaged over about 0.1 eV.", "A label such as Ti1 counts that element's sites, in the structure's order.", "The formation energy is relative to ω-Ti (lower in r²SCAN than its usual form), fcc Pd (ferromagnetic in r²SCAN, unlike the real metal; the moments lower that metal by about 10 meV per Pd atom) and fcc Al.", "Our list of phases has no other structure of this formula, so none was compared.", "r²SCAN can give a metal moments that are too large, or that the real one lacks, and can choose the wrong order."], "structure": {"cell": {"a": 4.052, "b": 4.097, "c": 7.446}, "sites": [["Ti", "1a", 0, 0, 0], ["Ti", "2s", 0.5, 0, 0.2469], ["Pd", "2r", 0, 0.5, 0.2598], ["Al", "1c", 0, 0, 0.5], ["Al", "1f", 0.5, 0.5, 0], ["Al", "1h", 0.5, 0.5, 0.5]], "relaxed_in": "r²SCAN", "before_relaxation": {"source": "a calculated one from the Alexandria database", "space_group": "Pmmm", "cell": {"a": 4.049, "b": 4.108, "c": 7.518}, "sites": [["Ti", "1a", 0, 0, 0], ["Ti", "2s", 0.5, 0, 0.2477], ["Pd", "2r", 0, 0.5, 0.2568], ["Al", "1c", 0, 0, 0.5], ["Al", "1f", 0.5, 0.5, 0], ["Al", "1h", 0.5, 0.5, 0.5]]}}, "values": {"formation_energy_eV_per_atom": -0.595, "energy_above_hull_meV_per_atom": 37, "cohesive_energy_eV_per_atom": 4.72, "band_gap_eV": 0.0, "states_at_fermi_level_per_eV_per_atom": 0.54, "unenhanced_sommerfeld_coefficient_mJ_per_K2_per_mol_of_atoms": 1.26, "density_g_per_cm3": 5.87, "volume_Å3_per_atom": 15.45, "magnetic_order": "antiferromagnetic", "kind_of_order_is_decided_in_this_method": true, "net_moment_μB_per_formula_unit": 0.0, "dimensions_of_bonding": 3, "is_polar": false, "nearest_neighbours_Å": {"Pd–Al": 2.7, "Ti–Ti": 2.74, "Ti–Al": 2.75}, "neighbours": {"Ti1": "4 Ti at 2.74 Å, 4 Pd at 2.82 Å and 4 Al at 2.88 Å [cuboctahedron]", "Ti2": "2 Ti at 2.74 Å, 6 Al (2 at 2.75, 2 at 2.77 and 2 at 2.78 Å) and 4 Pd at 2.88 Å [cuboctahedron]", "Pd": "6 Al (2 at 2.70, 2 at 2.72 and 2 at 2.80 Å) and 6 Ti (2 at 2.82 and 4 at 2.88 Å) [cuboctahedron]", "Al1": "4 Pd at 2.72 Å, 4 Ti at 2.77 Å and 4 Al at 2.88 Å [cuboctahedron]", "Al2": "8 Ti (4 at 2.75 and 4 at 2.88 Å) and 4 Pd at 2.80 Å [cuboctahedron]", "Al3": "4 Pd at 2.70 Å, 4 Ti at 2.78 Å and 4 Al at 2.88 Å [cuboctahedron]"}, "shortest_distances_of_other_pairs_Å": {"Pd–Pd": 3.58}, "lowest_mixture_of_other_formulas": [{"formula": "TiPdAl", "space_group": "P6_3/mmc", "share_of_atoms": 0.6, "formation_energy_eV_per_atom": -0.691, "structure_is_by_analogy": true}, {"formula": "Ti2PdAl3", "space_group": "P6_3/mmc", "share_of_atoms": 0.3, "formation_energy_eV_per_atom": -0.625, "structure_is_by_analogy": true}, {"formula": "Ti3Al", "space_group": "P6_3/mmc", "share_of_atoms": 0.1, "formation_energy_eV_per_atom": -0.296, "structure_is_from": "the Materials Project"}], "energy_above_that_mixture_meV_per_atom": 37}, "run_times": {"relaxation_and_ground_state": ["The learned potential PET-MAD, first guess at the structure, which DFT may not use (8 atoms): 12 s on 4 vCPUs (AMD EPYC).", "r²SCAN single point, 10 runs (8 atoms): from 17 s (64 k-points, spin-polarised) to 41 s (384 k-points, spin-polarised, light settings) on 4 vCPUs (Intel Xeon), summing to 4.6 min.", "r²SCAN single point, 17 runs (spin-polarised): from 7 s (16 atoms, 196 k-points, light settings) to 94 s (16 atoms, 200 k-points, light settings) on 16 vCPUs, summing to 6.7 min.", "r²SCAN relaxation, 2 runs (spin-polarised): 15 s (8 atoms, 294 k-points, 5 steps) and 34 s (16 atoms, 396 k-points, 4 steps) on 16 vCPUs (Intel Xeon).", "r²SCAN single point with band energies (16 atoms, 396 k-points, bands at 164 k-points, spin-polarised): 33 s on 16 vCPUs (Intel Xeon).", "Together these used 2.5 vCPU-hours."]}}